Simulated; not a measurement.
{"formula": "Zn2NiSbO6", "space_group": "P2_1/m", "property": "refractive index and optical absorption", "method": {"name": "r²SCAN+U by independent particles, moved to HSE06's gap, without excitons, local fields, phonons or spin–orbit coupling", "program": "dft", "known_error": "We have no test on magnets, and in our tests on 54 other crystals with direct gaps over 1.2 eV, it missed the refractive index measured below the gap by 3% on average."}, "notes": ["HSE06 can hold up moments and open a false gap in a compound that is really a metal, as many with one d electron or a mixed valence are.", "The onsets share the error of HSE06's gap. In our tests on 44 magnetic insulators of 3d metals, HSE06 missed the measured gap, mostly an edge of absorption, by 0.7 eV on average, and was usually too wide.", "The remaining notes are on the crystal's structure and ground state.", "In our tests on oxides, the gap in r²SCAN with a U missed measured ones by 0.5 eV on average, and was about as often too wide as too narrow.", "r²SCAN+U can choose the wrong magnetic order, or give one to a crystal that really has none."], "caution": "Some of these results are doubtful; see the notes after them.", "values": {"refractive_index_at_long_wavelengths": 2.51, "electronic_permittivity": 6.31, "refractive_index_at_589_nm": 3.11, "refractive_index_at_589_nm_by_polarisation": {"at 18° from c": 2.2, "along b": 3.09, "at 22° from a": 3.87}, "birefringence_at_long_wavelengths": 0.593, "birefringence_at_589_nm": 1.665, "abbe_number": null, "onset_of_direct_absorption_at_1_per_μm_eV": 1.49, "onset_above_band_gap_eV": 0.22, "onset_of_direct_absorption_at_10_per_μm_eV": 1.95, "direct_absorption_at_589_nm_per_μm": 20, "efficiency_of_an_ideal_solar_cell_0.5_μm_thick_by_direct_absorption_percent": 25.1}, "structure": {"cell": {"a": 5.186, "b": 7.522, "c": 5.219, "beta": 93.46}, "sites": [["Zn", "2e", 0.0174, 0.25, 0.5341], ["Zn", "2e", 0.5568, 0.25, 0.0203], ["Ni", "2a", 0, 0, 0], ["Sb", "2d", 0.5, 0, 0.5], ["O", "2e", 0.4152, 0.25, 0.6268], ["O", "2e", 0.9199, 0.25, 0.8941], ["O", "4f", 0.1895, 0.5698, 0.6642], ["O", "4f", 0.3204, 0.0624, 0.1674]], "relaxed_in": "r²SCAN+U (U = 2.4 eV on Ni)", "starting_structure": "a calculated one from the Alexandria database"}, "ground_state": {"method": "r²SCAN+U", "program": "dft", "energy_above_hull_meV_per_atom": 134, "magnetic_order": "antiferromagnetic", "kind_of_order_is_decided_in_this_method": false}, "notes_on_the_results": {"notes": ["Every transition is moved up by 1.20 eV, which makes the least direct gap 1.47 eV, as in HSE06. The band gap in HSE06 is 1.28 eV, and without phonons nothing is absorbed between the two.", "The transition across r²SCAN+U's least direct gap is forbidden or nearly so: its Kane energy 2|p|²/m is under 0.01 eV. No transition at that point up to 3.0 eV higher has a mean Kane energy of 1 eV.", "Some polarisation reaches 1 per μm at 1.47 eV, and at 1.79 eV all of them do, a spread of 0.32 eV. The first polarisation lies along b and the last at 34° from c, 90° apart.", "Up to 8 eV, the mean ε₂, smoothed by 0.1 eV, has peaks of 5.5 at 2.2 eV, 6.6 at 2.9 eV and 3.2 at 5.1 eV.", "Light of 589 nm lies above the direct gap, so the index there is the real part of a complex one, which we haven't tested and which can change fast with the wavelength. The mean index doesn't rise from 656 nm to 486, where it is 3.14 and 2.58, so it has no Abbe number.", "Sunlight (AM1.5G) offers 36.5 mA/cm² above the band gap of 1.28 eV, of which a film 500 nm thick on a mirror, with no reflection at its front, absorbs 28.0 by direct transitions. With only the radiative loss of a perfect absorber with that gap, a film's efficiency would be 25.1%. That is as uncertain as the absorption near the edge.", "The shift exceeds the gap that it corrects, so the strength of the absorption near the edge is uncertain. Where that absorption is strong, the index is uncertain too, even at long wavelengths. In a magnet one shift for all transitions is crude, and those within an ion's own shell, which colour many such crystals, are missing. If p, d or f levels of Sb form a band edge, spin–orbit coupling mixes them, which can brighten a weak or forbidden transition, though not one that parity forbids, and can shrink the spread between polarisations.", "The remaining notes are on the crystal's structure and ground state.", "The magnetic order is undecided, since the lowest states are too close to rank with confidence.", "The ground state's band edges weren't searched for again with spin–orbit coupling, so its gap with that may be too wide."]}, "run_times": {"this_property": ["HSE06 single point with band energies (40 atoms, 3×3×3 k-mesh, bands at 7 k-points, spin-polarised): 77 s on 32 vCPUs (AMD EPYC).", "r²SCAN+U single point with independent-particle optics (40 atoms, 240 k-points, 120-point k-mesh for the optics, 304 bands, k·p interpolation between the k-points, spin-polarised): 3.7 min on 16 vCPUs (AMD EPYC).", "r²SCAN+U single point with independent-particle optics (40 atoms, 240 k-points, 1 k-point for the optics, 65 empty bands, spin-polarised): 3.1 min on 16 vCPUs (AMD EPYC).", "Together these used 2.5 vCPU-hours."]}}